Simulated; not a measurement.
{"formula": "SrAgGe2", "space_group": "Pnma", "property": "optical response and colour of a metal", "method": {"name": "r²SCAN", "program": "dft", "known_error": "In our tests on 21 metals, its reflectance near 633 nm missed the measured one by 4 percentage points in the median, but by 19 to 28 in copper, TiN and AuAl₂, and in an earlier test by 38 in VN."}, "notes": ["The spectrum is that of independent particles, without local fields or spin–orbit coupling. The free electrons' damping isn't calculated, but taken as 0.1 eV. The transitions between bands are smeared by 0.1 eV, and their lifetimes, which would smooth peaks and dips, are left out.", "A reflectance is a flat surface's at normal incidence, and the colour is that of its mirror reflection in daylight. They and ε are means over polarisations. The film is free-standing and has that mean ε, and the sunlight is AM1.5G. The sphere is far smaller than the wavelength, and a value for a range is a mean over photon energy. The dip is the lowest clear local minimum from 390 to 750 nm, and its place is only rough.", "r²SCAN puts the filled d bands of Ag too high, so any transitions from them begin too low, in a true metal by some tenths of an eV.", "The lowest plasmon is taken as the first energy at which ε₁ rises through zero with an ε₂ under 2, or under 5 if that zero is sharp. The strongest peak of energy loss can lie far higher. Over 8 eV ε₁ often grazes zero, so the plasmon can be many eV wide, and another zero could have counted. Its energy hasn't been tested against measurement."], "structure": {"cell": {"a": 7.185, "b": 4.485, "c": 11.454}, "sites": [["Sr", "4c", 0.1422, 0.25, 0.1388], ["Ag", "4c", 0.142, 0.25, 0.4336], ["Ge", "4c", 0.0335, 0.25, 0.6573], ["Ge", "4c", 0.1822, 0.25, 0.855]], "relaxed_in": "r²SCAN", "starting_structure": "a calculated one from the Alexandria database"}, "values": {"unscreened_plasma_energy_of_free_electrons_eV": 3.16, "least_unscreened_plasma_energy_over_polarisations_eV": 1.87, "polarisation_of_plasmon_and_onset": "along b", "lowest_plasmon_eV": 12.94, "interband_onset_eV": null, "reflectance_percent": {"450 nm": 45, "550 nm": 41, "633 nm": 41, "650 nm": 42}, "permittivity_at_633_nm": {"ε1": 6.2, "ε2": 13}, "dip_in_reflectance": {"wavelength_nm": 570, "reflectance_percent": 40}, "interband_ε2": {"0.5 eV": 20, "0.75 eV": 17, "1 eV": 13, "1.25 eV": 13, "1.5 eV": 16, "2 eV": 13, "3 eV": 16, "5 eV": 6.9}, "colour_CIELAB": {"L*": 70, "a*": 1, "b*": -4, "C*": 4}, "sunlight_absorbed_by_an_opaque_piece_percent": 54, "daylight_through_a_10_nm_film_percent": 32, "width_of_hyperbolic_range_eV": 0.14, "absorption_of_a_small_sphere_in_water_um2_per_um3": {"400 to 700 nm": 12, "700 to 1350 nm": 7.0}, "mean_interband_ε2_from_800_to_2500_nm": 16}, "ground_state": {"method": "r²SCAN", "program": "dft", "energy_above_hull_meV_per_atom": 20, "magnetic_order": "none"}, "notes_on_the_results": {"notes": ["The free electrons' plasma energy is 3.16 eV (3.1 along a, 4.1 along b and 1.9 along c). The plasmon is given for light polarised along b, where the crystal conducts best. That polarisation's ε₁ first rises through zero at 1.10 eV, but with an ε₂ of 7.4 that is too damped to count as a plasmon. The lowest zero that is sharp, or has little loss, is the plasmon at 12.94 eV.", "Up to 8 eV, the mean ε₂ of the transitions between bands has local peaks of 17 at 1.6 eV and 17 at 2.9 eV. For light polarised along b, the ε₂ of the transitions between bands is already over 1 at 0.3 eV, the lowest energy that is looked at, so no onset is given. A clear window, in which it stays under 1 just above the plasmon, is looked for only where the plasmon lies under 5 eV.", "At 633 nm, by axis, ε is 9.6 + 13i along a, 3.2 + 8.9i along b and 5.9 + 17i along c. Depending on the polarisation, it reflects 41% along a, 35% along b and 47% along c, a contrast of 12 points.", "Between 0.5 and 5 eV, a small sphere of it in water absorbs with its most prominent peak at 1.08 eV, where its cross-section for each volume is 7.8 μm² per μm³ and ε is −0.68 + 7.6i for the polarisation that absorbs most. By 5 eV that cross-section has risen further, to 76. The sphere's plasmon needs ε₁ near −3.5 and a small ε₂.", "From 0.69 eV to 0.83 eV the crystal is hyperbolic: ε₁ is negative for one polarisation and positive for another, and in both larger in size than ε₂. The loss matters least at 0.80 eV, where ε is −3.5 + 31i along a, −11 + 9.6i along b and 18 + 15i along c. Its lower end is set by the positive ε₁, and just beyond it ε is 15 + 15i along c. Its upper end is set by the negative ε₁, and just beyond it ε is −9.0 + 9.3i along b."]}, "run_times": {"this_property": ["r²SCAN single point with independent-particle optics (16 atoms, 168 k-points, 124 empty bands, k·p interpolation between the k-points): 49 min on 4 vCPUs (AMD EPYC)."]}}